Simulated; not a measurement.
{"series": "Ions by the loss of OH from Zr(NMe2)₃₋ₙ(OH)ₙ, in the gas", "what_changes": "the number of NMe2 ligands that OH replaces, n", "about": "These values are gathered from the members' own records, and the series may have further members that aren't given here. A pair of members is compared in the methods that have both. The methods disagree on it if two put it in opposite orders, each by more than any stated margin, and it's otherwise too close to tell if one is within that margin. Signs are counted likewise. A percentage is null where the mean size is within the margin. Agreement between methods doesn't show that they're right.", "quantities": [{"quantity": "the threshold at 0 K of dissociative attachment, with the electron on what is lost, in eV", "methods_and_checks": ["A threshold is the least energy that an electron has to bring for the parts at rest, with no barrier or resonance calculated, and a negative one means that the step gives out energy. Single points in PySCF, in a triple-zeta basis with diffuse functions (quadruple zeta for CCSD(T)), on ωB97X-D3(BJ) structures, with a shared spin–orbit shift and, unless the value is vertical, zero-point energy. A member may never have been made. Each ion has the lowest form that any start reached. Other isomers weren't searched for, and may lie lower. Thresholds of attachment aren't checked against measurements."], "members": [{"member": "e⁻ + Zr(NMe2)2(OH) → Zr(NMe2)2 + OH⁻", "note": "The methods disagree on the spin of Zr(NMe2)2: the triplet is lower in r²SCAN-D4, by up to 0.03 eV. The relaxed Zr(NMe2)2 is taken as the singlet in every method. In ωB97M-V, Zr(NMe2)2 is a mixture of spins (⟨S²⟩ is 0.52, against 0.00 for a pure singlet), and no energy is corrected for that.", "ωB97M-V": 3.89, "PBE0-D3(BJ)": 3.92, "r²SCAN-D4": 3.9, "B2GP-PLYP-D3(BJ)": 3.94}, {"member": "e⁻ + Zr(NMe2)(OH)2 → Zr(NMe2)(OH) + OH⁻", "note": "The methods disagree on the spin of Zr(NMe2)(OH): the triplet is lower in PBE0-D3(BJ) and r²SCAN-D4, by up to 0.05 eV. The relaxed Zr(NMe2)(OH) is taken as the singlet in every method. In ωB97M-V, Zr(NMe2)(OH) is a mixture of spins (⟨S²⟩ is 0.56, against 0.00 for a pure singlet), and no energy is corrected for that.", "ωB97M-V": 3.99, "PBE0-D3(BJ)": 4.04, "r²SCAN-D4": 4.05, "B2GP-PLYP-D3(BJ)": 4.05, "CCSD(T)": 3.98}, {"member": "e⁻ + Zr(OH)3 → Zr(OH)2 + OH⁻", "note": "The methods disagree on the spin of Zr(OH)2: the singlet is lower in ωB97M-V, by up to 0.05 eV. The relaxed Zr(OH)2 is taken as the triplet in every method.", "ωB97M-V": 4.04, "PBE0-D3(BJ)": 3.97, "r²SCAN-D4": 3.97, "B2GP-PLYP-D3(BJ)": 4.01, "CCSD(T)": 4.01}], "agreement": {"margin": 0.05, "all methods": {"on_each_member's_sign": {"agree": 3, "disagree": 0}, "on_each_pair's_order": {"agree": 1, "disagree": 0, "too_close_to_tell": 2}}, "PBE0-D3(BJ) against ωB97M-V": {"on_each_member's_sign": {"agree": 3, "disagree": 0}, "on_each_pair's_order": {"agree": 1, "disagree": 0, "too_close_to_tell": 2}, "mean_difference": 0.00333, "mean_absolute_difference_as_percent_of_the_mean_size": 1.3, "mean_absolute_difference_in_changes_between_members_as_percent_of_their_mean_size": 80.0}, "r²SCAN-D4 against ωB97M-V": {"on_each_member's_sign": {"agree": 3, "disagree": 0}, "on_each_pair's_order": {"agree": 2, "disagree": 0, "too_close_to_tell": 1}, "mean_difference": 0.0, "mean_absolute_difference_as_percent_of_the_mean_size": 1.2, "mean_absolute_difference_in_changes_between_members_as_percent_of_their_mean_size": 86.7}, "B2GP-PLYP-D3(BJ) against ωB97M-V": {"on_each_member's_sign": {"agree": 3, "disagree": 0}, "on_each_pair's_order": {"agree": 2, "disagree": 0, "too_close_to_tell": 1}, "mean_difference": 0.0267, "mean_absolute_difference_as_percent_of_the_mean_size": 1.2, "mean_absolute_difference_in_changes_between_members_as_percent_of_their_mean_size": 60.0}, "CCSD(T) against ωB97M-V": {"on_each_member's_sign": {"agree": 2, "disagree": 0}, "on_each_pair's_order": {"agree": 0, "disagree": 0, "too_close_to_tell": 1}, "mean_difference": -0.02, "mean_absolute_difference_as_percent_of_the_mean_size": 0.5, "mean_absolute_difference_in_changes_between_members_as_percent_of_their_mean_size": null}}}, {"quantity": "the threshold at 0 K of dissociative ionisation, in eV", "methods_and_checks": ["A threshold is the least energy that an electron has to bring for the parts at rest, with no barrier or resonance calculated, and a negative one means that the step gives out energy. Single points in PySCF, in a triple-zeta basis with diffuse functions (quadruple zeta for CCSD(T)), on ωB97X-D3(BJ) structures, with a shared spin–orbit shift and, unless the value is vertical, zero-point energy. A member may never have been made. Each ion has the lowest form that any start reached. Other isomers weren't searched for, and may lie lower. The check that follows covers only the members that are marked as within it. On 16 measured thresholds of dissociative ionisation (of halomethanes, three hydrides and three carbonyls), ωB97M-V is off by a mean of 0.25 eV (2.1%), which passes the limit of 3% that was set beforehand, as do its trends."], "members": [{"member": "e⁻ + Zr(NMe2)2(OH) → Zr(NMe2)2⁺ + OH + 2 e⁻", "ωB97M-V": 11.08, "PBE0-D3(BJ)": 10.9, "r²SCAN-D4": 10.94, "B2GP-PLYP-D3(BJ)": 11.01}, {"member": "e⁻ + Zr(NMe2)(OH)2 → Zr(NMe2)(OH)⁺ + OH + 2 e⁻", "ωB97M-V": 11.35, "PBE0-D3(BJ)": 11.2, "r²SCAN-D4": 11.21, "B2GP-PLYP-D3(BJ)": 11.35, "CCSD(T)": 11.45}, {"member": "e⁻ + Zr(OH)3 → Zr(OH)2⁺ + OH + 2 e⁻", "ωB97M-V": 11.79, "PBE0-D3(BJ)": 11.67, "r²SCAN-D4": 11.69, "B2GP-PLYP-D3(BJ)": 11.87, "CCSD(T)": 11.94}], "agreement": {"margin": 0.05, "all methods": {"on_each_member's_sign": {"agree": 3, "disagree": 0}, "on_each_pair's_order": {"agree": 3, "disagree": 0}}, "PBE0-D3(BJ) against ωB97M-V": {"on_each_member's_sign": {"agree": 3, "disagree": 0}, "on_each_pair's_order": {"agree": 3, "disagree": 0}, "mean_difference": -0.15, "mean_absolute_difference_as_percent_of_the_mean_size": 1.3, "mean_absolute_difference_in_changes_between_members_as_percent_of_their_mean_size": 8.5}, "r²SCAN-D4 against ωB97M-V": {"on_each_member's_sign": {"agree": 3, "disagree": 0}, "on_each_pair's_order": {"agree": 3, "disagree": 0}, "mean_difference": -0.127, "mean_absolute_difference_as_percent_of_the_mean_size": 1.1, "mean_absolute_difference_in_changes_between_members_as_percent_of_their_mean_size": 5.6}, "B2GP-PLYP-D3(BJ) against ωB97M-V": {"on_each_member's_sign": {"agree": 3, "disagree": 0}, "on_each_pair's_order": {"agree": 3, "disagree": 0}, "mean_difference": 0.00333, "mean_absolute_difference_as_percent_of_the_mean_size": 0.4, "mean_absolute_difference_in_changes_between_members_as_percent_of_their_mean_size": 21.1}, "CCSD(T) against ωB97M-V": {"on_each_member's_sign": {"agree": 2, "disagree": 0}, "on_each_pair's_order": {"agree": 1, "disagree": 0}, "mean_difference": 0.125, "mean_absolute_difference_as_percent_of_the_mean_size": 1.1, "mean_absolute_difference_in_changes_between_members_as_percent_of_their_mean_size": 11.4}}}, {"quantity": "the threshold at 0 K of dissociative attachment, with the electron on what remains, in eV", "methods_and_checks": ["A threshold is the least energy that an electron has to bring for the parts at rest, with no barrier or resonance calculated, and a negative one means that the step gives out energy. Single points in PySCF, in a triple-zeta basis with diffuse functions (quadruple zeta for CCSD(T)), on ωB97X-D3(BJ) structures, with a shared spin–orbit shift and, unless the value is vertical, zero-point energy. A member may never have been made. Each ion has the lowest form that any start reached. Other isomers weren't searched for, and may lie lower. Thresholds of attachment aren't checked against measurements."], "members": [{"member": "e⁻ + Zr(NMe2)2(OH) → Zr(NMe2)2⁻ + OH", "note": "In the reference determinant of B2GP-PLYP-D3(BJ), Zr(NMe2)2⁻ is a mixture of spins (⟨S²⟩ is 0.98, against 0.75 for a pure doublet), which makes B2GP-PLYP-D3(BJ) less sure.", "ωB97M-V": 5.24, "PBE0-D3(BJ)": 5.18, "r²SCAN-D4": 5.2, "B2GP-PLYP-D3(BJ)": 5.35}, {"member": "e⁻ + Zr(NMe2)(OH)2 → Zr(NMe2)(OH)⁻ + OH", "note": "In the reference determinant of B2GP-PLYP-D3(BJ), Zr(NMe2)(OH)⁻ is a mixture of spins (⟨S²⟩ is 0.91, against 0.75 for a pure doublet), which makes B2GP-PLYP-D3(BJ) less sure.", "ωB97M-V": 5.22, "PBE0-D3(BJ)": 5.17, "r²SCAN-D4": 5.26, "B2GP-PLYP-D3(BJ)": 5.31, "CCSD(T)": 5.19}, {"member": "e⁻ + Zr(OH)3 → Zr(OH)2⁻ + OH", "ωB97M-V": 5.09, "PBE0-D3(BJ)": 5.1, "r²SCAN-D4": 5.17, "B2GP-PLYP-D3(BJ)": 5.16, "CCSD(T)": 5.06}], "agreement": {"margin": 0.05, "all methods": {"on_each_member's_sign": {"agree": 3, "disagree": 0}, "on_each_pair's_order": {"agree": 1, "disagree": 0, "too_close_to_tell": 2}}, "PBE0-D3(BJ) against ωB97M-V": {"on_each_member's_sign": {"agree": 3, "disagree": 0}, "on_each_pair's_order": {"agree": 2, "disagree": 0, "too_close_to_tell": 1}, "mean_difference": -0.0333, "mean_absolute_difference_as_percent_of_the_mean_size": 0.8, "mean_absolute_difference_in_changes_between_members_as_percent_of_their_mean_size": 46.7}, "r²SCAN-D4 against ωB97M-V": {"on_each_member's_sign": {"agree": 3, "disagree": 0}, "on_each_pair's_order": {"agree": 1, "disagree": 0, "too_close_to_tell": 2}, "mean_difference": 0.0267, "mean_absolute_difference_as_percent_of_the_mean_size": 1.0, "mean_absolute_difference_in_changes_between_members_as_percent_of_their_mean_size": 80.0}, "B2GP-PLYP-D3(BJ) against ωB97M-V": {"on_each_member's_sign": {"agree": 3, "disagree": 0}, "on_each_pair's_order": {"agree": 2, "disagree": 0, "too_close_to_tell": 1}, "mean_difference": 0.09, "mean_absolute_difference_as_percent_of_the_mean_size": 1.7, "mean_absolute_difference_in_changes_between_members_as_percent_of_their_mean_size": 26.7}, "CCSD(T) against ωB97M-V": {"on_each_member's_sign": {"agree": 2, "disagree": 0}, "on_each_pair's_order": {"agree": 1, "disagree": 0}, "mean_difference": -0.03, "mean_absolute_difference_as_percent_of_the_mean_size": 0.6, "mean_absolute_difference_in_changes_between_members_as_percent_of_their_mean_size": 0.0}}}]}